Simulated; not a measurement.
{"formula": "Er3Ni13B2", "space_group": "P6/mmm", "property": "orbital make-up of the electronic states", "method": {"name": "r²SCAN, with Löwdin's projections of the states", "program": "our DFT code", "known_error": "In our tests on 61 crystals, our DFT code and VASP agreed within 0.05 eV on a centre and 1 point on a share nine times in ten, but another choice of orbitals often changes a share by 10 to 60% of itself, and typically moves a centre by 0.1 eV, or by 0.3 for an early metal's d and 0.7 for a metal's p."}, "notes": ["Our DFT code projects the states on free atoms' orbitals, made orthogonal by Löwdin's method, and our own script averages over energy, so counts and shares are approximate.", "A shell's centre is the mean energy of the middle 80% of its filled states, over all its element's atoms, and its marks are the means around their 10% and 90% points. Its count includes its share of the bonds, so a formally empty shell has one too.", "Energies are from the Fermi level, and states are counted down to −12 eV, or −17 for Er 5d and B 2p. A shell may have gaps between its marks, so its centre is a mean and needn't be a level. Weight in a distant band can pull a mark far out, and the centre too.", "Densities of states are of both spins, and are converged to about 5%, except beside narrow peaks and in dips. Those at the Fermi level are averaged over about 0.1 eV, so beside a steep edge they take in its tail.", "The rest of the states lies in shells that aren't named, such as most elements' outer s, or in no orbital, as between the atoms. Most metals' empty p shells aren't projected on, so their neighbours' counts and shares take in part of that weight.", "The d shell of Er is wide enough to take in part of the neighbours' states, so its weight in the filled states and at the Fermi level can be too high.", "The remaining notes are on the crystal's structure and ground state.", "Er is calculated as trivalent, with its 4f electrons held in the core, so their moment and levels are left out. Its PAW file is pslibrary's, regenerated with an added f projector that was set by agreement with VASP."], "caution": "The crystal's structure or ground state is in some doubt; see the notes after the results.", "values": {"filled_shells": {"Er 5d": {"electrons_per_atom": 2.3, "centre_eV": -2.99, "lower_mark_eV": -6.1, "upper_mark_eV": -0.9}, "Ni 3d": {"electrons_per_atom": 8.8, "centre_eV": -2.1, "lower_mark_eV": -3.9, "upper_mark_eV": -0.6}, "B 2p": {"electrons_per_atom": 2.7, "centre_eV": -4.55, "lower_mark_eV": -6.9, "upper_mark_eV": -1.4}}, "states_at_the_fermi_level_per_eV_per_atom": 0.5, "mean_states_per_eV_per_atom_in_ranges_from_the_fermi_level": {"−1.5 to 0 eV": 1.61, "−0.3 to 0 eV": 0.63, "0 to 0.3 eV": 0.53, "0 to 1.5 eV": 0.5}, "shares_at_the_fermi_level_percent": {"Ni 3d": 73, "Er 5d": 8, "B 2p": 4, "the rest": 14}, "states_at_the_fermi_level_per_eV_per_atom_of_its_element": {"Er 5d": 0.25, "Ni 3d": 0.51, "B 2p": 0.17}}, "structure": {"cell": {"a": 4.872, "c": 10.782}, "sites": [["Er", "1a", 0, 0, 0], ["Er", "2e", 0, 0, 0.3272], ["Ni", "3g", 0.5, 0, 0.5], ["Ni", "4h", "1/3", "2/3", 0.3198], ["Ni", "6i", 0.5, 0, 0.1342], ["B", "2c", "1/3", "2/3", 0]], "relaxed_in": "r²SCAN", "starting_structure": "a calculated one from the Materials Project"}, "ground_state": {"method": "r²SCAN", "program": "our DFT code", "energy_above_hull_meV_per_atom": 3, "magnetic_order_without_4f_moments": "antiferromagnetic", "kind_of_order_is_decided_in_this_method": false}, "notes_on_the_results": {"notes": ["Within 1.5 eV of the Fermi level the density of states, per eV and atom and averaged over about 0.1 eV, is highest (2.28) at −1.35 eV. Within 1.5 eV of the Fermi level it is lowest (0.34) at +1.00 eV.", "The remaining notes are on the crystal's structure and ground state.", "The magnetic order is undecided, since the lowest states are too close to rank with confidence. DFT often gives a metal weak moments, outside its 4f shells, that the real one lacks, so this one's may not be real. In the real crystal, ordered 4f spins can induce such weak moments, and set their order."]}, "run_times": {"this_property": ["Our DFT code, r²SCAN single point with density of states (36 atoms, 243 k-points, 768-point k-mesh for the density of states, spin-polarised): 2.0 min on 16 vCPUs (AMD EPYC)."]}}